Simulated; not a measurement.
{"material": "amorphous Sb₂₂Ge₂₀Se₄₃S₁₅", "nominal_atomic_percent": {"Ge": 20.0, "S": 15.0, "Sb": 22.0, "Se": 43.0}, "how_its_cells_were_made": "A learned potential (a NEP) cooled 6 melts of about 100 atoms (starting temperature 1200 K) at 0.7 K/ps, under 0.3 GPa, and another, PET-MAD, annealed them. VASP, in r²SCAN+rVV10 without spin, then relaxed each glass's atoms and volume at 0 K. The melts were cooled under a load, which was chosen to bring six trial glasses near their measured densities. So fast a quench leaves more disorder than a real glass has, and the composition may really crystallise or unmix.", "cell": "Number 5 of 6. One cell's values scatter about the glass's.", "atoms_in_the_cell": {"Ge": 20, "S": 15, "Sb": 22, "Se": 43}, "structure": {"method": "A learned potential's quench, last relaxed in r²SCAN+rVV10 by our DFT code.", "cubic_cell_side_angstrom": 14.187, "positions_angstrom": {"Ge": [[6.64, 8.44, 12.03], [3.26, 8.2, 13.43], [1.76, 8.32, 5.77], [2.71, 1.22, 10.62], [4.66, 6.51, 4.12], [11.23, 9.29, 1.32], [6.03, 2.93, 9.93], [5.86, 10.83, 12.85], [10.55, 2.83, 1.24], [0.33, 0.9, 6.08], [3.85, 0.45, 14.16], [6.87, 1.78, 1.22], [10.7, 9.79, 4.51], [14.02, 4.31, 6.47], [11.23, 5.34, 12.59], [13.38, 7.68, 8.5], [6.15, 7.9, 1.35], [0.61, 7.43, 1.15], [12.3, 12.96, 4.01], [12.89, 11.21, 1.34]], "S": [[5.49, 4.49, 4.79], [3.33, 0.62, 8.55], [7.99, 11.37, 13.85], [10.87, 13.58, 5.57], [12.74, 10.78, 4.43], [14.11, 7.56, 4.71], [8.99, 1.17, 1.03], [4.47, 9.91, 7.99], [0.62, 1.9, 10.71], [1.28, 6.77, 13.14], [6.04, 0.53, 13.73], [6.08, 4.6, 8.44], [9.28, 14.04, 11.96], [12.46, 11.29, 13.15], [4.96, 9.87, 0.98]], "Sb": [[0.34, 12.78, 13.06], [12.47, 6.54, 6.19], [4.08, 3.45, 2.37], [14.07, 9.14, 12.54], [2.56, 2.43, 6.18], [6.84, 10.24, 8.2], [11.9, 10.87, 7.86], [2.5, 12.54, 7.93], [4.15, 7.79, 9.74], [6.26, 1.25, 6.06], [5.45, 12.03, 2.25], [11.73, 4.59, 9.12], [8.62, 9.23, 0.6], [13.85, 2.56, 2.45], [13.21, 0.0, 10.93], [7.89, 4.62, 4.18], [4.64, 10.95, 4.9], [9.22, 1.4, 10.04], [13.61, 4.16, 13.37], [8.52, 4.43, 8.07], [8.96, 13.49, 3.97], [9.37, 11.73, 11.11]], "Se": [[6.43, 8.04, 3.83], [3.47, 6.72, 6.16], [3.16, 12.97, 1.52], [11.44, 3.06, 11.16], [6.83, 11.76, 10.35], [9.77, 6.26, 9.51], [1.15, 8.99, 8.01], [8.78, 10.86, 3.61], [10.14, 12.53, 8.72], [2.62, 2.43, 0.29], [11.33, 13.13, 1.89], [7.3, 13.09, 6.0], [10.86, 7.82, 3.22], [10.31, 9.12, 6.72], [1.64, 4.0, 8.0], [12.67, 2.31, 6.56], [6.65, 0.88, 8.89], [7.88, 3.21, 11.38], [6.84, 8.0, 9.61], [8.54, 2.38, 5.43], [12.42, 1.91, 14.19], [11.96, 9.11, 9.79], [13.74, 5.96, 10.12], [3.51, 6.19, 2.07], [0.02, 13.28, 7.52], [3.53, 13.22, 5.61], [1.45, 9.98, 0.22], [6.22, 4.03, 0.99], [0.49, 12.07, 10.55], [11.42, 2.69, 3.48], [1.18, 4.01, 4.45], [2.32, 9.96, 4.17], [3.21, 13.6, 12.09], [5.19, 6.51, 12.07], [8.9, 7.88, 12.6], [3.2, 9.58, 11.31], [8.57, 6.14, 6.15], [5.68, 1.01, 3.14], [9.74, 4.8, 0.29], [3.92, 3.23, 10.99], [0.24, 14.02, 3.91], [12.4, 7.72, 14.07], [13.55, 5.06, 1.63]]}}, "density": {"method": "The volume that VASP's r²SCAN+rVV10 gave after the learned potential's quench.", "known_error": "It was about 4% under the measured density in 32 chalcogenide glasses and films.", "g_per_cm3": 4.66}, "thermal_conductivity": {"method": "Calculated by the harmonic theory of Allen and Feldman, in r²SCAN+rVV10 without spin, by our plane-wave PAW DFT code. That relaxed the cell's atoms again at its volume, to 0.003 eV/Å, and found its force constants by perturbation theory, at 300 eV and Γ. They were interpolated to 4×4×4 wavevectors, with the long-ranged forces of the Born charges. A mode's diffusivity sums its couplings to the others by the heat flux, and we gave that sum's delta function a Gaussian's standard deviation of 0.41 meV, which is four spacings of the lower half of the modes. The modes have Bose–Einstein statistics, and the structure is frozen at every temperature. Anharmonicity, the long free paths of sound waves, any electrons' heat and a film's interfaces are left out.", "known_error": "It usually reads low, and it failed its check on changes. For about 35 chalcogenide glasses and films at room temperature, it gave a median of about 0.75 of the measured value, and 0.6 to 1.15 for eight in ten. Most bulk selenides read about 0.7, as did Ge₂Sb₂Te₅, the best-measured film, while one laboratory's films and two Te-rich glasses mostly read high. It followed the changes among bulk Ge–Ga–Se glasses, but among like tellurides it did worse than assuming none. Other temperatures are unchecked, and many such glasses soften or crystallise below 600 K.", "at_300_k_w_per_m_k": 0.162, "along_x_y_and_z_at_300_k_w_per_m_k": [0.16, 0.161, 0.165], "by_temperature_w_per_m_k": {"100 K": 0.146, "150 K": 0.155, "200 K": 0.159, "250 K": 0.161, "300 K": 0.162, "400 K": 0.164, "500 K": 0.164, "600 K": 0.164}}, "dielectric_response": {"method": "Perturbation theory in r²SCAN+rVV10 by our DFT code, on one shifted k-point, with the ions' part from the harmonic modes at Γ. One soft mode can dominate that part in a cell.", "known_error": "These weren't checked against measurements, and defect levels in a quenched cell's gap can inflate them. In 99 chalcogenide cells the electronic constant was a median 6% above that of a method in VASP, and the static one 9%.", "electronic_dielectric_constant": 9.19, "static_dielectric_constant": 23.1, "mean_born_charges_e": {"Ge": 2.36, "S": -2.0, "Sb": 2.65, "Se": -1.75}}, "run_times": ["r²SCAN+rVV10 relaxation, perturbation theory with a field and Allen–Feldman sums in our DFT code (100 atoms): 1,042 s on 16 vCPUs (AMD EPYC)."]}